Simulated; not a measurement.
{"material": "W(110) on PtCoO₂(11−20) (delafossite structure)", "family": "metal films on ceramics with which they would react", "design": {"metal": "W(110)", "substrate": "PtCoO2(11-20)"}, "interface": "W(110) on PtCoO₂(11−20) (delafossite structure)", "metal_structure": "bcc", "model": "A clean film on a clean face, at 0 K. It is strained to a common cell with at least six of its atoms to a layer, and never to a smaller one or a multiple of that, even where the two lattices match, so it usually meets the face at many different sites. The work of adhesion is the work to part them, or twice the metal's surface energy if that is less. The contact angle follows from it by the Young–Dupré equation.", "method": "r²SCAN+rVV10 with PAW at 450 eV, in the DFT code. The learned potential PET-MAD searched for the face's reconstruction and the film's placing, and DFT relaxed the lowest that it found, with the ceramic's lower half held and the film's outer layers rigid. There is no dipole correction. Each material's crystal and surface energy, and an insulator's band edges, were calculated once beforehand, and aren't among this design's timed runs.", "check_against_measurements": {"summary": "This method failed its check. On 45 pairs that would react, changes in the work of adhesion were 1.3 J/m² from those of liquid drops, mostly read at second hand, where 0.45 was allowed and predicting none gives 0.94. Under half of the large changes had the right sign. The drops' works were divided by 0.78, for temperature. A real drop lies on the products of its reaction, while this film lies on the unreacted crystal. The angle was not scored, and the height and any barrier are unchecked.", "properties": {}}, "caution": "Some of these results are doubtful; see the notes after them.", "work_of_adhesion_J_per_m2": 3.94, "work_to_part_J_per_m2": 3.94, "work_to_part_before_sides_relax_J_per_m2": 4.43, "work_to_part_by_PET_MAD_J_per_m2": 3.34, "given_back_as_sides_relax_J_per_m2": {"film": 0.16, "ceramic": 0.33}, "contact_angle_degrees": 90, "metal_surface_energy_J_per_m2": 3.91, "ceramic_surface_energy_mean_of_both_faces_J_per_m2": 2.42, "first_layer_above_highest_ceramic_atom_angstrom": 1.88, "first_layer_to_nearest_ceramic_atom": {"W–Co": {"least_angstrom": 2.35, "mean_angstrom": 2.84, "film_atoms": 8, "film_atoms_near_the_least": 4, "near_means_within_angstrom": 0.35}, "W–Pt": {"least_angstrom": 2.56, "mean_angstrom": 3.0, "film_atoms": 8, "film_atoms_near_the_least": 5, "near_means_within_angstrom": 0.35}, "W–O": {"least_angstrom": 2.09, "mean_angstrom": 2.52, "film_atoms": 8, "film_atoms_near_the_least": 4, "near_means_within_angstrom": 0.35}}, "in_the_top_angstrom_of_a_cell_of_the_bare_face": "2 O, 1 Co and 1 Pt", "area_angstrom2": 57.7, "film_principal_strains": [0.0595, -0.0372], "angle_as_laid_between_film_shortest_in_plane_bond_and_face_shortest_repeat_degrees": 15.7, "k_mesh": [4, 3, 1], "crystals": ["PtCoO₂ is indexed in R-3m, with a = 2.811 Å, c = 17.763 Å, as DFT relaxed it. It started from the Materials Project's entry mp-19210, which PET-MAD relaxed first."], "structure_relaxed_by_PET_MAD": {"cell_angstrom": [[-1.623, 5.921, 0.0], [-9.739, 0.0, 0.0], [0.0, 0.0, 26.744]], "elements": ["Co", "Co", "Pt", "Pt", "O", "O", "O", "O", "Co", "Co", "Pt", "Pt", "O", "O", "O", "O", "Co", "Co", "Pt", "Pt", "O", "O", "O", "O", "Co", "Co", "Pt", "Pt", "O", "O", "O", "O", "Co", "Co", "Pt", "Pt", "O", "O", "O", "O", "Co", "Co", "Pt", "Pt", "O", "O", "O", "O", "W", "W", "W", "W", "W", "W", "W", "W", "W", "W", "W", "W", "W", "W", "W", "W", "W", "W", "W", "W", "W", "W", "W", "W", "W", "W", "W", "W", "W", "W", "W", "W"], "positions_angstrom": [[-5.679, 2.964, 5.564], [-10.548, 2.964, 5.564], [-2.432, 0.004, 5.669], [-7.302, 0.004, 5.669], [-4.117, 3.955, 5.501], [-8.987, 3.955, 5.501], [-2.372, 1.975, 5.5], [-7.242, 1.975, 5.5], [-3.245, 2.963, 6.836], [-8.115, 2.963, 6.836], [-4.868, 0.002, 6.892], [-9.737, 0.002, 6.892], [-1.637, 3.935, 6.9], [-6.506, 3.935, 6.9], [-4.853, 1.99, 6.898], [-9.723, 1.99, 6.898], [-5.681, 2.96, 8.314], [-0.812, 2.96, 8.314], [-2.435, 0.0, 8.314], [-7.304, 0.0, 8.314], [-4.058, 3.927, 8.314], [-8.927, 3.927, 8.314], [-2.435, 1.994, 8.314], [-7.304, 1.994, 8.314], [-3.249, 2.963, 9.707], [-8.11, 2.953, 9.739], [-4.882, -0.019, 9.734], [0.008, 0.016, 9.718], [-1.617, 3.936, 9.704], [-6.481, 3.892, 9.759], [-4.873, 1.993, 9.728], [-9.745, 2.018, 9.737], [-5.667, 2.912, 11.187], [-10.559, 2.999, 11.138], [-2.435, -0.001, 11.05], [-7.298, -0.01, 11.138], [-4.061, 3.934, 11.119], [-8.921, 3.926, 11.16], [-2.409, 1.993, 11.075], [-7.302, 1.959, 11.144], [-3.128, 2.994, 12.549], [-8.217, 2.881, 12.673], [-4.775, -0.095, 12.46], [-9.818, 0.102, 12.435], [-1.584, 4.059, 12.539], [-6.527, 3.79, 12.629], [-4.705, 1.937, 12.567], [-9.934, 2.062, 12.64], [-4.787, 5.291, 14.573], [-7.588, 6.004, 14.703], [-10.032, 6.791, 14.574], [-12.806, 7.466, 14.438], [-5.741, 8.181, 14.579], [-8.321, 9.021, 14.59], [-9.31, 3.856, 14.645], [-11.995, 4.427, 14.518], [-4.442, 3.782, 16.771], [-7.091, 4.524, 16.799], [-9.759, 5.283, 16.806], [-12.355, 6.02, 16.747], [-5.255, 6.731, 16.767], [-7.904, 7.497, 16.828], [-10.551, 8.24, 16.755], [-13.196, 8.952, 16.755], [-4.862, 5.27, 19.009], [-7.5, 6.01, 19.009], [-10.137, 6.75, 19.009], [-12.775, 7.49, 19.009], [-5.674, 8.23, 19.009], [-8.311, 8.97, 19.009], [-9.326, 3.789, 19.009], [-11.963, 4.529, 19.009], [-4.456, 3.789, 21.244], [-7.094, 4.529, 21.244], [-9.732, 5.27, 21.244], [-12.369, 6.01, 21.244], [-5.268, 6.75, 21.244], [-7.906, 7.49, 21.244], [-10.543, 8.23, 21.244], [-13.181, 8.97, 21.244]]}, "structure_relaxed_by_DFT": {"cell_angstrom": [[-1.623, 5.921, 0.0], [-9.739, 0.0, 0.0], [0.0, 0.0, 26.744]], "elements": ["Co", "Co", "Pt", "Pt", "O", "O", "O", "O", "Co", "Co", "Pt", "Pt", "O", "O", "O", "O", "Co", "Co", "Pt", "Pt", "O", "O", "O", "O", "Co", "Co", "Pt", "Pt", "O", "O", "O", "O", "Co", "Co", "Pt", "Pt", "O", "O", "O", "O", "Co", "Co", "Pt", "Pt", "O", "O", "O", "O", "W", "W", "W", "W", "W", "W", "W", "W", "W", "W", "W", "W", "W", "W", "W", "W", "W", "W", "W", "W", "W", "W", "W", "W", "W", "W", "W", "W", "W", "W", "W", "W"], "positions_angstrom": [[-5.679, 2.964, 5.564], [-10.548, 2.964, 5.564], [-2.432, 0.004, 5.669], [-7.302, 0.004, 5.669], [-4.117, 3.955, 5.501], [-8.987, 3.955, 5.501], [-2.372, 1.975, 5.5], [-7.242, 1.975, 5.5], [-3.245, 2.963, 6.836], [-8.115, 2.963, 6.836], [-4.868, 0.002, 6.892], [-9.737, 0.002, 6.892], [-1.637, 3.935, 6.9], [-6.506, 3.935, 6.9], [-4.853, 1.99, 6.898], [-9.723, 1.99, 6.898], [-5.681, 2.96, 8.314], [-0.812, 2.96, 8.314], [-2.435, 0.0, 8.314], [-7.304, 0.0, 8.314], [-4.058, 3.927, 8.314], [-8.927, 3.927, 8.314], [-2.435, 1.994, 8.314], [-7.304, 1.994, 8.314], [-3.249, 2.966, 9.708], [-8.112, 2.951, 9.736], [-4.877, -0.017, 9.716], [0.006, 0.014, 9.698], [-1.617, 3.94, 9.701], [-6.486, 3.901, 9.75], [-4.869, 1.988, 9.721], [-9.747, 2.008, 9.734], [-5.675, 2.915, 11.179], [-10.56, 2.999, 11.143], [-2.437, 0.007, 11.04], [-7.295, -0.014, 11.098], [-4.068, 3.939, 11.099], [-8.921, 3.916, 11.149], [-2.42, 2.007, 11.082], [-7.304, 1.956, 11.116], [-3.155, 3.016, 12.561], [-8.217, 2.899, 12.687], [-4.782, -0.079, 12.433], [-9.81, 0.105, 12.394], [-1.612, 4.052, 12.516], [-6.542, 3.798, 12.601], [-4.713, 1.956, 12.56], [-9.926, 2.074, 12.654], [-4.816, 5.314, 14.58], [-7.577, 5.98, 14.704], [-10.036, 6.776, 14.564], [-12.805, 7.49, 14.434], [-5.738, 8.179, 14.571], [-8.304, 9.02, 14.566], [-9.334, 3.862, 14.632], [-11.981, 4.461, 14.515], [-4.437, 3.794, 16.737], [-7.102, 4.524, 16.778], [-9.772, 5.284, 16.782], [-12.366, 6.024, 16.722], [-5.251, 6.741, 16.752], [-7.916, 7.494, 16.795], [-10.549, 8.247, 16.729], [-13.208, 8.951, 16.732], [-4.866, 5.272, 18.98], [-7.503, 6.013, 18.98], [-10.141, 6.753, 18.98], [-12.779, 7.493, 18.98], [-5.677, 8.233, 18.98], [-8.315, 8.973, 18.98], [-9.329, 3.792, 18.98], [-11.967, 4.532, 18.98], [-4.46, 3.792, 21.215], [-7.098, 4.532, 21.215], [-9.735, 5.272, 21.215], [-12.373, 6.013, 21.215], [-5.272, 6.753, 21.215], [-7.909, 7.493, 21.215], [-10.547, 8.233, 21.215], [-13.184, 8.973, 21.215]]}, "notes_on_the_results": {"known_limit": "There is no Hubbard U, and no spin unless the metal is a magnet, so the oxide's metal ions at the cut face may be poorly described. ", "warnings": ["By PET-MAD's energies of known phases, these two would react, by 0.41 eV an atom. This is their contact before any new phase has grown."]}, "run_times": ["search of a film's placings with PET-MAD (80 atoms): 34 s on 16 vCPUs (Intel Xeon).", "r²SCAN+rVV10 relaxation of a slab, 5 runs (32 to 80 atoms): 61 to 177 s each on 16 vCPUs (AMD EPYC, Intel Xeon)."]}